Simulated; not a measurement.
{"formula": "CsLaZn2Cl8", "space_group": "R-3", "property": "electric field gradients and quadrupole couplings", "method": {"name": "r²SCAN+rVV10", "program": "dft", "known_error": "In our tests on 74 crystals, 83 quadrupole couplings of various elements lay typically 10% from the measured ones, and within 25% four times in five, though small ones can be far off."}, "notes": ["The gradients are for atoms at rest. Vzz is the tensor's principal value of largest size. A coupling is the size of eQVzz/h, for the isotope's tabulated quadrupole moment Q (Stone, IAEA, INDC(NDS)-0833, 2021). A site's number counts its element's sites in the structure's order.", "The remaining notes are on the crystal's structure and ground state.", "The gap of a halide in r²SCAN+rVV10 is typically 25 to 35% too narrow, by our tests."], "values": {"sites": {"Cs": {"Vzz_1e21_V_per_m2": 2.32, "asymmetry": 0.0, "isotope": "133Cs", "quadrupole_coupling_size_MHz": 0.192, "highest_NQR_line_MHz": 0.041}, "La": {"Vzz_1e21_V_per_m2": -1.17, "asymmetry": 0.0, "isotope": "139La", "quadrupole_coupling_size_MHz": 5.8, "highest_NQR_line_MHz": 1.24}, "Zn": {"Vzz_1e21_V_per_m2": -4.89, "asymmetry": 0.0, "isotope": "67Zn", "quadrupole_coupling_size_MHz": 14.4, "highest_NQR_line_MHz": 4.33}, "Cl1": {"Vzz_1e21_V_per_m2": 13.6, "asymmetry": 0.0, "Vzz_axis": "along c (towards a neighbouring Zn)", "isotope": "35Cl", "quadrupole_coupling_size_MHz": 26.8, "highest_NQR_line_MHz": 13.4}, "Cl2": {"Vzz_1e21_V_per_m2": 9.52, "asymmetry": 0.42, "Vzz_axis": "towards a neighbouring Zn", "isotope": "35Cl", "quadrupole_coupling_size_MHz": 18.8, "highest_NQR_line_MHz": 9.68}}}, "structure": {"cell": {"a": 6.469, "c": 27.936}, "sites": [["Cs", "3a", 0, 0, 0], ["La", "3b", 0, 0, 0.5], ["Zn", "6c", 0, 0, 0.2563], ["Cl", "6c", 0, 0, 0.3344], ["Cl", "18f", -0.0051, 0.3513, 0.4422]], "relaxed_in": "r²SCAN+rVV10", "starting_structure": "a calculated one from the Alexandria database"}, "ground_state": {"method": "r²SCAN+rVV10", "program": "dft", "energy_above_hull_meV_per_atom": 56, "magnetic_order": "none"}, "notes_on_the_results": {"notes": ["By Löwdin's projections, Cl1's p orbital along the axis of Vzz holds 1.76 electrons, and the two across it 1.92 each on average; Cl2's p orbital along the axis of Vzz holds 1.78 electrons, and the two across it 1.88 each on average. These counts move charge from anions to cations, so they compare only between sites with like neighbours, and to about 0.03 electron. In our tests an imbalance of under 0.2 electron followed the gradient poorly."]}, "run_times": {"this_property": ["r²SCAN+rVV10 single point with electric field gradients (12 atoms, 196 k-points): 13 s on 16 vCPUs (Intel Xeon).", "r²SCAN+rVV10 single point (12 atoms, 196 k-points): 15 s on 16 vCPUs (Intel Xeon).", "Together these used 7.5 vCPU-minutes."]}}